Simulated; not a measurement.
{"formula": "AgBi2NbO6", "space_group": "P2_1/c", "property": "refractive index and optical absorption", "method": {"name": "r²SCAN by independent particles, moved to HSE06's gap, without excitons, local fields, phonons or spin–orbit coupling", "program": "dft", "known_error": "In our tests on 54 crystals with direct gaps over 1.2 eV, it missed the refractive index measured below the gap by 3% on average, while Abbe numbers were about a quarter too high, and absorption near the edge was often only half the measured."}, "notes": ["If p, d or f levels of Bi form a band edge, spin–orbit coupling mixes them, which can brighten a weak or forbidden transition, though not one that parity forbids, and can shrink the spread between polarisations.", "The onsets share the error of HSE06's gap. In our tests on 25 oxides of early transition metals to which it gave 2 to 4 eV, HSE06 missed the measured gap, mostly an edge of absorption, by 0.4 eV on average, and was usually too wide.", "Coordinates of k are in the reciprocal axes of the conventional cell.", "The remaining notes are on the crystal's structure and ground state.", "r²SCAN puts Cu's and Ag's filled d levels too high, so such a compound's gap is typically 0.8 to 1.5 eV too narrow, and can close.", "With spin–orbit coupling a gap in r²SCAN is usually too narrow, so it needn't be nearer the real one than the gap without."], "caution": "Some of these results are doubtful; see the notes after them.", "structure": {"cell": {"a": 5.741, "b": 5.247, "c": 11.189, "beta": 119.11}, "sites": [["Ag", "2a", 0, 0, 0], ["Bi", "4e", 0.2074, 0.047, 0.7185], ["Nb", "2d", 0.5, 0, 0.5], ["O", "4e", 0.1566, 0.1959, 0.4229], ["O", "4e", 0.3021, 0.7653, 0.8663], ["O", "4e", 0.4175, 0.6733, 0.1371]], "relaxed_in": "r²SCAN", "starting_structure": "a calculated one from the Alexandria database"}, "values": {"refractive_index_at_long_wavelengths": 2.4, "electronic_permittivity": 5.77, "refractive_index_at_589_nm": 2.52, "refractive_index_at_589_nm_by_polarisation": {"at 24° from a": 2.46, "along b": 2.51, "at 53° from c": 2.59}, "birefringence_at_long_wavelengths": 0.104, "birefringence_at_589_nm": 0.128, "abbe_number": 16, "onset_of_direct_absorption_at_1_per_μm_eV": 3.68, "onset_above_band_gap_eV": 0.6, "onset_of_direct_absorption_at_10_per_μm_eV": 3.89, "direct_absorption_at_589_nm_per_μm": 0, "efficiency_of_an_ideal_solar_cell_0.5_μm_thick_by_direct_absorption_percent": 0.6}, "ground_state": {"method": "r²SCAN", "program": "dft", "energy_above_hull_meV_per_atom": 51, "magnetic_order": "none"}, "notes_on_the_results": {"notes": ["Every transition is moved up by 0.85 eV, which makes the least direct gap 3.59 eV, as in HSE06. The band gap in HSE06 is 3.08 eV, and without phonons nothing is absorbed between the two.", "The transition across r²SCAN's least direct gap, at a point near k = (0.1, 0, 0.03), is weak: its Kane energy 2|p|²/m is 0.13 eV, as a mean over polarisations. The first transition at that point whose mean Kane energy is 1 eV or more lies 0.86 eV higher.", "Some polarisation reaches 1 per μm at 3.64 eV, and at 3.78 eV all of them do, a spread of 0.14 eV. The first polarisation lies at 12° from c and the last nearly perpendicular to the bc plane, 83° apart.", "Up to 11 eV, the mean ε₂, smoothed by 0.1 eV, has a peak of 8.8 at 5.9 eV.", "Sunlight (AM1.5G) offers 1.4 mA/cm² above the band gap of 3.08 eV, of which a film 500 nm thick on a mirror, with no reflection at its front, absorbs 0.2 by direct transitions. With only the radiative loss of a perfect absorber with that gap, a film's efficiency would be 0.6%. With so indirect a gap a real film also absorbs with a phonon's help, as silicon does, and could be far more efficient.", "Spin–orbit coupling, which is left out, narrows the least direct gap by 0.28 eV, and may move the onsets by as much.", "The remaining notes are on the crystal's structure and ground state.", "The crystal's relaxation moved far from the starting structure."]}, "run_times": {"this_property": ["HSE06 single point with band energies (20 atoms, 32 k-points, bands at 6 k-points): 28 s on 16 vCPUs (AMD EPYC).", "r²SCAN single point with independent-particle optics (20 atoms, 60 k-points, 30-point k-mesh for the optics, 171 bands, k·p interpolation between the k-points): 98 s on 4 vCPUs (AMD EPYC).", "r²SCAN single point with independent-particle optics (20 atoms, 60 k-points, 1 k-point for the optics, 43 empty bands): 31 s on 4 vCPUs (AMD EPYC).", "Together these used 16 vCPU-minutes."]}}